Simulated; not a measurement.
{"formula": "Ag2Br2Cl", "space_group": "C2/c", "property": "band gap", "method": {"name": "HSE06, without phonons or spin–orbit coupling", "program": "dft", "known_error": "In our tests HSE06 closed several narrow gaps, of up to 0.3 eV, and an optical one of 0.75 eV. A zero can also be false where the real crystal has a lower symmetry."}, "notes": ["The calculation keeps the crystal's symmetry, so it could miss a gap that needs orbitals or charges to order, or atoms to pair."], "caution": "The crystal's structure or ground state is in some doubt; see the notes after the results.", "values": {"band_gap_eV": 0.0}, "structure": {"cell": {"a": 12.742, "b": 3.931, "c": 10.759, "beta": 115.7}, "sites": [["Ag", "8f", 0.1573, 0.004, 0.3276], ["Br", "8f", 0.1647, 0.0382, 0.5817], ["Cl", "4e", 0, 0.5356, 0.25]], "relaxed_in": "r²SCAN+rVV10", "starting_structure": "a calculated one from the Alexandria database"}, "ground_state": {"method": "r²SCAN+rVV10", "program": "dft", "energy_above_hull_meV_per_atom": 10, "band_gap_eV": 0.0, "magnetic_order": "none"}, "notes_on_the_results": {"notes": ["The remaining notes are on the crystal's structure and ground state.", "The crystal's relaxation moved far from the starting structure.", "By the formula's charges, there are holes on its Ag or its anions, which r²SCAN+rVV10 may spread too far. So the real crystal may have moments or a gap, as most other salts with such holes do in our calculations."]}, "run_times": {"this_property": ["HSE06 single point with band energies (10 atoms, 81 k-points, bands at 10 k-points): 51 s on 16 vCPUs (Intel Xeon).", "HSE06 single point (10 atoms, 81 k-points): 25 s on 16 vCPUs (Intel Xeon).", "Together these used 20 vCPU-minutes."]}}